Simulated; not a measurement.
{"formula": "Sc4GeAsS2", "space_group": "P2/m", "property": "electric field gradients and quadrupole couplings", "method": {"name": "r²SCAN", "program": "dft", "known_error": "In our tests on 74 crystals, 83 quadrupole couplings of various elements lay typically 10% from the measured ones, and within 25% four times in five, though small ones can be far off."}, "notes": ["The gradients are for atoms at rest. Vzz is the tensor's principal value of largest size. A coupling is the size of eQVzz/h, for the isotope's tabulated quadrupole moment Q (Stone, IAEA, INDC(NDS)-0833, 2021). A site's number counts its element's sites in the structure's order."], "caution": "Some of these results are doubtful; see the notes after them.", "values": {"sites": {"Sc1": {"Vzz_1e21_V_per_m2": -0.74, "asymmetry": 0.26, "isotope": "45Sc", "quadrupole_coupling_size_MHz": 3.95, "highest_NQR_line_MHz": 0.841}, "Sc2": {"Vzz_1e21_V_per_m2": 0.74, "asymmetry": 0.35, "isotope": "45Sc", "quadrupole_coupling_size_MHz": 3.96, "highest_NQR_line_MHz": 0.837}, "Ge": {"Vzz_1e21_V_per_m2": 0.7, "asymmetry": 0.85, "isotope": "73Ge", "quadrupole_coupling_size_MHz": 3.3, "highest_NQR_line_MHz": 0.517}, "As": {"Vzz_1e21_V_per_m2": 0.55, "asymmetry": 0.04, "Vzz_axis": "at 50° to its shortest bond (to Sc)", "isotope": "75As", "quadrupole_coupling_size_MHz": 4.11, "highest_NQR_line_MHz": 2.05}, "S1": {"Vzz_1e21_V_per_m2": -1.06, "asymmetry": 0.06, "isotope": "33S", "quadrupole_coupling_size_MHz": 1.78, "highest_NQR_line_MHz": 0.891}, "S2": {"Vzz_1e21_V_per_m2": -1.14, "asymmetry": 0.2, "isotope": "33S", "quadrupole_coupling_size_MHz": 1.91, "highest_NQR_line_MHz": 0.961}}}, "structure": {"cell": {"a": 6.573, "b": 3.79, "c": 6.581, "beta": 109.41}, "sites": [["Sc", "2m", 0.2477, 0, 0.7519], ["Sc", "2n", 0.2476, 0.5, 0.2488], ["Ge", "1a", 0, 0, 0], ["As", "1e", 0.5, 0.5, 0], ["S", "1f", 0, 0.5, 0.5], ["S", "1g", 0.5, 0, 0.5]], "relaxed_in": "r²SCAN", "starting_structure": "a calculated one from the Alexandria database"}, "ground_state": {"method": "r²SCAN", "program": "dft", "energy_above_hull_meV_per_atom": 10, "magnetic_order": "none"}, "notes_on_the_results": {"notes": ["At As, a coarser mesh of k-points changes the gradient by 7%.", "By Löwdin's projections, As's p orbital along the axis of Vzz holds 1.40 electrons, and the two across it 1.37 each on average. These counts move charge from anions to cations, so they compare only between sites with like neighbours, and to about 0.03 electron. In our tests an imbalance of under 0.2 electron followed the gradient poorly.", "At Sc1, Sc2, Ge, S1 and S2, a coarser mesh of k-points may change the gradient by up to a quarter, or by 0.04 × 10²¹ V/m² where it is small.", "Where the asymmetry is near 1, Vzz's sign and axis say little."]}, "run_times": {"this_property": ["r²SCAN single point with electric field gradients, 2 runs (8 atoms): 13 s (1,170 k-points) and 33 s (2,574 k-points) on 16 vCPUs (AMD EPYC).", "r²SCAN single point (8 atoms, 616 k-points): 13 s on 16 vCPUs (AMD EPYC).", "Together these used 16 vCPU-minutes."]}}